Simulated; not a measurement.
{"formula": "PtC10N2H8Cl4", "space_group": "P-1", "property": "Bader charges", "method": {"name": "r²SCAN+rVV10, with Bader's analysis of the density", "program": "our DFT code", "known_error": "In our tests on over 100 crystals, our DFT code's and VASP's mean charges of an element differed by 0.01 e in the median, and by about 0.3 e at most, in perchlorates, where our DFT code's match a calculation with all the electrons."}, "notes": ["Sites are numbered by element in the order of the structure's list, and are given only where an element's atoms differ by 0.05 e or more.", "A Bader charge is not an oxidation state: in a salt it's usually smaller, and in an alloy it also counts how the atoms share the space.", "Our own script averages the atoms' charges, and gives any maximum of the density on a bond between two like atoms of a non-metal or metalloid to those atoms.", "The values leave out spin–orbit coupling.", "The remaining notes are on the crystal's structure and ground state.", "In a crystal of molecules, the gap in r²SCAN+rVV10 was typically 35 to 45% narrower than by G₀W₀ in our tests.", "With spin–orbit coupling a gap in r²SCAN+rVV10 is usually too narrow, so it needn't be nearer the real one than the gap without."], "structure": {"cell": {"a": 5.481, "b": 7.067, "c": 8.561, "alpha": 70.69, "beta": 80.04, "gamma": 86.75}, "sites": [["N", "2i", 0.2554, 0.8768, 0.8645], ["H", "2i", 0.0518, 0.9521, 0.67], ["H", "2i", 0.2107, 0.3774, 0.1119], ["H", "2i", 0.283, 0.3884, 0.3902], ["H", "2i", 0.4797, 0.7885, 0.0476], ["Pt", "1a", 0, 0, 0], ["C", "2i", 0.2157, 0.8759, 0.7144], ["C", "2i", 0.3712, 0.306, 0.1652], ["C", "2i", 0.3765, 0.7784, 0.6228], ["C", "2i", 0.4108, 0.3129, 0.3189], ["C", "2i", 0.458, 0.787, 0.9248], ["Cl", "2i", 0.0807, 0.3128, 0.8025], ["Cl", "2i", 0.2974, 0.7676, 0.4397]], "relaxed_in": "r²SCAN+rVV10", "starting_structure": "a measured one from the Crystallography Open Database"}, "values": {"mean_charges_e": {"N": -1.27, "H": 0.12, "Pt": 0.7, "C": 0.23, "Cl": -0.37}, "charges_of_unlike_sites_e": {"C1": 0.56, "C2": 0.0, "C3": 0.08, "C4": 0.02, "C5": 0.5, "Cl1": -0.53, "Cl2": -0.21}, "mean_basin_volumes_Å3": {"N": 11.4, "H": 5.8, "Pt": 21.2, "C": 9.9, "Cl": 29.6}}, "ground_state": {"method": "r²SCAN+rVV10", "program": "our DFT code", "energy_above_hull_meV_per_atom": 278, "magnetic_order": "none"}, "run_times": {"this_property": ["Our DFT code, r²SCAN+rVV10 single point with Bader charges (25 atoms, 144 k-points): 21 s on 16 vCPUs (AMD EPYC)."]}}